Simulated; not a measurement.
{"material": "amorphous SiO₂/largely crystalline HfO₂ with an oxide layer of 75% Y and 25% Ta", "family": "dipole layers between amorphous silica and largely crystalline hafnia", "design": {"dopant": "Y", "codopant": "Ta", "share": 25}, "added_cations_1e14_per_cm2": {"Ta": 1.81, "Y": 5.44}, "method": "Learned potentials made this structure. NEP89 quenched the two films, and PET-MAD relaxed them, and then, with every mass set to 25 u, melted the middle of the stack at 5000 K, held it at 3200 K for 4.5 ps, cooled it to 1400 K in 9 ps and then to 100 K, and relaxed it. r²SCAN at 500 eV (PAW, Γ point, dipole correction) then relaxed it for up to 12 steps, towards 0.12 eV/Å. Atoms tagged 0 stayed where the potentials put them, and those tagged 2 moved as one body. The undoped stacks' and crystalline oxides' values were calculated beforehand in the DFT code, with the same PAW files. A threshold shift is the vacuum step of a blank, which is the same stack with a layer of HfO₂, less this stack's.", "check_against_measurements": "This method missed its check: for six elements, differences between mean shifts were 0.32 V off, where 0.25 was allowed and predicting no change gives 0.44. That supports a large change's direction, and not its size. The other quantities are unchecked. Measured with Y alone, in other stacks: −0.14 V for 0.1 nm of its oxide, and −0.22 V for 0.7 nm (Zheng et al., IEEE Transactions on Electron Devices, 2022).", "limits": "There is no silicon channel, gate metal or fixed charge, and the layer was put at the interface by hand. The potentials have no explicit long-range electrostatics. PET-MAD's energies favour large dipoles more than r²SCAN's do, so it probably exaggerates differences between layers. The slab's free faces can set its gap. The melt's height is fixed by an assumed volume for each oxide, which the added thickness mostly repeats.", "note": "This is one small glass. Its step scatters from glass to glass by 0.6 to 1.2 V, depending on the layer, so only the mean of many is a prediction. A state's shares are as the DFT code divides it among the atoms, and another division would give other shares.", "zero_of_the_shifts": "The blank only adds HfO₂ to HfO₂, which should shift nothing, yet its vacuum step lies 0.26 ± 0.05 V from that of the stack with no layer, for an unknown cause. So the zero of these shifts is unsure by about that much, and those from the blank were mostly more negative than the measured ones. This layer's mean shift is negative from the blank and positive from the stack with no layer, so the calculation doesn't show which way it moves a threshold.", "threshold_shift_of_all_cells_V": {"mean": -0.205, "standard_error": 0.072, "cells": 128, "mean_from_the_stack_with_no_layer": 0.06}, "r2SCAN": {"vacuum_step_hafnia_less_silica_eV": -1.198, "slab_gap_eV": 3.877, "highest_filled_state_shares": {"O": 0.96, "Si": 0.0, "Hf": 0.02, "Y": 0.01, "Ta": 0.0}, "lowest_empty_state_shares": {"O": 0.46, "Si": 0.0, "Hf": 0.34, "Y": 0.14, "Ta": 0.06}, "threshold_shift_V": -0.39, "largest_force_left_eV_per_angstrom": 0.094, "dopants": {"Ta": {"effective_coordination_number": 4.19, "oxygen_bond_angstrom": 1.886, "share_of_its_oxygens_on_Si": 0.12, "share_of_its_oxygens_on_Hf": 0.5}, "Y": {"effective_coordination_number": 5.24, "oxygen_bond_angstrom": 2.252, "share_of_its_oxygens_on_Si": 0.29, "share_of_its_oxygens_on_Hf": 0.64}}, "Si_O_Si_bridges": 43, "oxygens_on_one_Si": 10, "O_O_bonds": 0}, "structure_from_the_learned_potentials": {"cell_angstrom": [10.5, 10.5, 29.0], "elements": "O Si O O Si O O O O O O O Si Si O O Si Si O O Si O O O O O O Si Si O Si Si O Si Si Si O Si O O O Si Si O O O O O Si Si O O Si Si O O O O O O Si O O O O Si O O O O Si O O O O Hf O O Hf O O O O O O O Hf O O O O O O Hf O O O O Hf O O O Hf Hf O O Hf Hf O O O O O O O O Hf O Hf O Hf Hf O Hf O Hf O Hf O Hf Hf O Hf O O Hf O Hf Hf O O Hf O Hf O O O O O Y O O O O Y O Ta Ta O O O Y Y O Y Y", "tags": "1110101000100111000001001001111110110001010111110001001000010100101100101222221122111122212121221122121111222111111212221222212121112121222112111111111111111111111111", "positions_angstrom": [[1.75, 5.642, 9.609], [1.121, 0.608, 14.86], [10.404, 1.616, 10.417], [10.174, 3.996, 5.015], [6.323, 1.883, 11.47], [6.128, 1.006, 5.493], [5.75, 1.774, 9.967], [4.032, 7.667, 8.116], [0.287, 7.834, 7.331], [8.171, 8.088, 7.68], [5.852, 0.443, 12.133], [9.475, 1.37, 5.406], [5.433, 10.312, 6.387], [2.821, 4.424, 9.203], [9.869, 8.486, 9.645], [8.844, 10.143, 11.324], [9.619, 8.668, 8.08], [2.504, 10.096, 6.648], [2.319, 4.42, 5.393], [2.261, 8.677, 5.846], [0.765, 8.012, 5.786], [6.855, 6.93, 9.733], [1.303, 0.606, 6.276], [10.314, 9.224, 5.175], [8.43, 7.576, 11.713], [5.412, 8.695, 6.069], [7.575, 3.194, 5.317], [2.775, 6.209, 10.766], [5.022, 9.58, 11.607], [3.922, 5.102, 10.274], [6.948, 7.069, 11.341], [8.907, 1.076, 10.604], [10.079, 4.047, 9.591], [4.936, 7.294, 6.812], [6.123, 4.452, 13.04], [0.601, 3.11, 10.432], [6.409, 2.52, 7.619], [6.594, 1.3, 8.68], [6.242, 6.45, 7.259], [2.056, 3.054, 9.637], [8.523, 5.543, 8.239], [9.526, 8.674, 11.227], [10.264, 0.127, 6.06], [8.094, 1.025, 9.199], [0.684, 3.684, 11.896], [3.859, 9.632, 12.729], [6.645, 5.664, 12.076], [5.87, 8.219, 11.764], [9.132, 2.937, 5.723], [0.816, 5.0, 5.647], [6.099, 10.469, 7.87], [2.852, 7.846, 10.417], [6.217, 2.586, 5.994], [9.75, 4.507, 8.112], [0.326, 8.54, 12.098], [9.269, 3.171, 7.327], [0.504, 5.069, 7.245], [4.152, 6.164, 5.935], [0.719, 6.55, 5.083], [4.48, 9.693, 10.067], [3.755, 4.588, 6.166], [2.575, 6.189, 12.37], [2.544, 9.824, 8.241], [3.454, 4.271, 7.73], [2.889, 7.083, 14.907], [7.463, 6.754, 8.252], [5.654, 3.12, 12.203], [7.955, 2.039, 11.561], [3.888, 0.28, 6.246], [4.923, 3.544, 5.667], [3.449, 8.78, 9.169], [9.679, 10.195, 7.522], [1.757, 2.418, 17.656], [2.69, 2.501, 21.965], [10.464, 2.493, 22.16], [4.094, 7.743, 22.455], [2.722, 0.744, 23.916], [7.974, 0.745, 23.917], [3.447, 2.381, 16.414], [6.404, 6.415, 18.742], [10.458, 5.99, 22.164], [7.968, 4.244, 23.931], [9.201, 4.232, 20.392], [6.697, 4.182, 20.072], [4.223, 2.438, 18.388], [1.411, 4.344, 19.342], [9.341, 4.24, 22.456], [2.718, 4.242, 23.926], [0.283, 0.738, 23.975], [0.352, 0.64, 16.28], [2.681, 5.987, 21.968], [9.484, 2.528, 18.328], [7.931, 5.988, 21.97], [7.987, 5.788, 19.879], [7.94, 2.504, 21.97], [10.464, 9.488, 22.156], [5.89, 9.275, 19.809], [3.823, 7.706, 20.408], [1.431, 2.492, 23.548], [7.97, 7.741, 23.921], [3.662, 6.31, 18.25], [5.529, 7.748, 23.985], [5.02, 7.803, 18.757], [10.465, 0.782, 18.179], [3.477, 9.196, 18.32], [6.753, 1.06, 19.193], [4.094, 4.244, 22.455], [6.682, 2.496, 23.552], [5.21, 9.492, 22.164], [3.561, 4.418, 16.104], [1.315, 0.814, 19.742], [1.347, 4.482, 14.55], [1.671, 9.546, 14.783], [3.789, 4.27, 20.297], [0.795, 6.767, 17.092], [0.279, 7.741, 23.98], [7.368, 2.852, 15.825], [5.534, 0.744, 23.978], [9.346, 7.739, 22.452], [5.527, 4.244, 23.984], [7.808, 9.782, 19.881], [4.1, 0.746, 22.452], [2.718, 7.741, 23.923], [6.678, 5.993, 23.556], [5.215, 2.496, 22.162], [8.002, 2.642, 19.701], [5.207, 5.996, 22.169], [2.179, 9.389, 19.891], [2.688, 9.491, 21.967], [2.432, 5.994, 19.874], [9.814, 7.772, 18.008], [9.079, 0.813, 20.348], [1.43, 9.488, 23.548], [7.774, 0.885, 16.022], [7.94, 9.491, 21.968], [2.525, 2.59, 19.656], [0.276, 4.24, 23.982], [9.351, 0.74, 22.45], [6.68, 9.493, 23.55], [3.796, 0.657, 20.229], [1.224, 7.58, 19.98], [1.426, 5.988, 23.552], [8.742, 7.842, 20.019], [4.954, 0.386, 18.583], [9.175, 5.846, 18.267], [8.831, 9.847, 18.13], [4.721, 4.944, 13.691], [9.303, 3.55, 15.749], [2.559, 1.472, 14.85], [0.076, 4.335, 17.382], [4.241, 0.481, 16.655], [7.313, 3.986, 14.036], [6.412, 9.418, 14.708], [8.733, 8.117, 16.304], [2.149, 8.304, 13.0], [6.942, 3.454, 17.61], [7.466, 9.525, 16.204], [3.022, 5.272, 14.491], [5.345, 2.37, 15.284], [0.168, 1.246, 13.756], [6.057, 9.136, 17.389], [10.145, 3.307, 13.697], [5.226, 4.486, 18.526], [0.837, 9.278, 18.19], [4.828, 0.403, 14.461], [2.174, 8.324, 16.626]]}, "structure_after_r2SCAN": {"cell_angstrom": [10.5, 10.5, 29.0], "elements": "O Si O O Si O O O O O O O Si Si O O Si Si O O Si O O O O O O Si Si O Si Si O Si Si Si O Si O O O Si Si O O O O O Si Si O O Si Si O O O O O O Si O O O O Si O O O O Si O O O O Hf O O Hf O O O O O O O Hf O O O O O O Hf O O O O Hf O O O Hf Hf O O Hf Hf O O O O O O O O Hf O Hf O Hf Hf O Hf O Hf O Hf O Hf Hf O Hf O O Hf O Hf Hf O O Hf O Hf O O O O O Y O O O O Y O Ta Ta O O O Y Y O Y Y", "tags": "1110101000100111000001001001111110110001010111110001001000010100101100101222221122111122212121221122121111222111111212221222212121112121222112111111111111111111111111", "positions_angstrom": [[1.74, 5.676, 9.598], [1.099, 0.736, 14.75], [10.394, 1.658, 10.45], [10.174, 3.996, 5.015], [6.297, 1.923, 11.45], [6.128, 1.006, 5.493], [5.733, 1.785, 9.949], [4.032, 7.667, 8.116], [0.287, 7.834, 7.331], [8.171, 8.088, 7.68], [5.823, 0.495, 12.124], [9.475, 1.37, 5.406], [5.433, 10.312, 6.387], [2.818, 4.453, 9.206], [9.864, 8.512, 9.65], [8.813, 10.18, 11.32], [9.619, 8.668, 8.08], [2.504, 10.096, 6.648], [2.319, 4.42, 5.393], [2.261, 8.677, 5.846], [0.765, 8.012, 5.786], [6.828, 7.006, 9.706], [1.303, 0.606, 6.276], [10.314, 9.224, 5.175], [8.4, 7.614, 11.703], [5.412, 8.695, 6.069], [7.575, 3.194, 5.317], [2.751, 6.249, 10.762], [5.004, 9.624, 11.614], [3.904, 5.14, 10.288], [6.921, 7.127, 11.308], [8.893, 1.118, 10.617], [10.075, 4.066, 9.594], [4.936, 7.294, 6.812], [6.088, 4.523, 12.945], [0.592, 3.15, 10.455], [6.409, 2.52, 7.619], [6.594, 1.3, 8.68], [6.242, 6.45, 7.259], [2.051, 3.093, 9.668], [8.523, 5.543, 8.239], [9.496, 8.712, 11.223], [10.264, 0.127, 6.06], [8.096, 1.05, 9.2], [0.658, 3.767, 11.902], [3.817, 9.709, 12.707], [6.621, 5.69, 11.956], [5.847, 8.26, 11.786], [9.132, 2.937, 5.723], [0.816, 5.0, 5.647], [6.099, 10.469, 7.87], [2.835, 7.877, 10.409], [6.217, 2.586, 5.994], [9.75, 4.507, 8.112], [0.279, 8.576, 12.118], [9.269, 3.171, 7.327], [0.504, 5.069, 7.245], [4.152, 6.164, 5.935], [0.719, 6.55, 5.083], [4.49, 9.699, 10.061], [3.755, 4.588, 6.166], [2.542, 6.254, 12.375], [2.544, 9.824, 8.241], [3.454, 4.271, 7.73], [2.766, 7.212, 14.89], [7.463, 6.754, 8.252], [5.601, 3.164, 12.163], [7.921, 2.083, 11.549], [3.888, 0.28, 6.246], [4.923, 3.544, 5.667], [3.457, 8.79, 9.163], [9.679, 10.195, 7.522], [1.553, 2.891, 17.529], [2.261, 2.912, 21.89], [10.036, 2.904, 22.085], [3.665, 8.153, 22.38], [2.294, 1.155, 23.841], [7.545, 1.156, 23.842], [3.257, 2.697, 16.305], [6.054, 6.786, 18.675], [10.029, 6.4, 22.09], [7.539, 4.655, 23.856], [8.839, 4.612, 20.309], [6.349, 4.535, 19.927], [3.962, 2.801, 18.316], [1.056, 4.717, 19.328], [8.912, 4.651, 22.381], [2.289, 4.652, 23.851], [-0.145, 1.149, 23.9], [0.285, 1.006, 16.118], [2.253, 6.398, 21.893], [9.222, 2.829, 18.26], [7.503, 6.398, 21.895], [7.62, 6.158, 19.808], [7.512, 2.914, 21.895], [10.036, 9.899, 22.082], [5.54, 9.695, 19.834], [3.433, 8.102, 20.331], [1.003, 2.903, 23.473], [7.542, 8.151, 23.846], [3.309, 6.799, 18.117], [5.101, 8.158, 23.91], [4.736, 8.22, 18.762], [10.211, 1.106, 17.965], [3.241, 9.601, 18.249], [6.487, 1.417, 19.035], [3.665, 4.655, 22.38], [6.254, 2.906, 23.478], [4.782, 9.903, 22.089], [3.71, 4.728, 16.119], [0.994, 1.193, 19.56], [1.536, 4.403, 14.571], [1.631, 9.68, 14.79], [3.446, 4.706, 20.166], [0.564, 6.964, 17.172], [-0.149, 8.152, 23.905], [7.236, 3.106, 15.769], [5.105, 1.155, 23.903], [8.917, 8.149, 22.378], [5.098, 4.655, 23.909], [7.485, 10.162, 19.799], [3.671, 1.156, 22.377], [2.29, 8.151, 23.848], [6.249, 6.404, 23.481], [4.786, 2.907, 22.088], [7.691, 3.014, 19.599], [4.779, 6.406, 22.094], [1.875, 9.799, 19.778], [2.26, 9.902, 21.892], [2.08, 6.381, 19.769], [9.629, 8.11, 18.079], [8.68, 1.204, 20.314], [1.002, 9.899, 23.473], [7.717, 1.157, 15.991], [7.512, 9.902, 21.893], [2.227, 2.989, 19.542], [-0.152, 4.65, 23.907], [8.922, 1.151, 22.375], [6.252, 9.903, 23.475], [3.43, 1.07, 20.165], [0.841, 7.983, 19.835], [0.998, 6.399, 23.477], [8.413, 8.223, 19.985], [4.666, 0.78, 18.554], [8.846, 6.234, 18.234], [8.647, 10.182, 18.108], [4.724, 5.097, 13.602], [9.199, 3.803, 15.681], [2.513, 1.627, 14.726], [-0.241, 4.685, 17.405], [4.083, 0.845, 16.622], [7.264, 4.106, 13.953], [6.228, 9.654, 14.76], [8.612, 8.44, 16.3], [2.105, 8.404, 12.999], [6.726, 3.83, 17.493], [7.328, 9.811, 16.217], [3.065, 5.428, 14.441], [5.232, 2.599, 15.184], [0.181, 1.292, 13.575], [5.945, 9.472, 17.462], [10.203, 3.365, 13.739], [4.926, 4.87, 18.316], [0.652, 9.625, 18.007], [4.665, 0.64, 14.415], [2.041, 8.395, 16.657]]}, "run_times": ["melt and quench of 2 cells with the learned potential PET-MAD, 64 runs (166 atoms): 3,038 to 5,411 s each on 4 vCPUs (AMD EPYC).", "r²SCAN relaxation, 128 runs (166 atoms): 117 to 782 s each on 16 vCPUs (AMD EPYC, Intel Xeon).", "HSE06 single point, 4 runs (166 atoms): 373 to 841 s each on 16 vCPUs (AMD EPYC, Intel Xeon)."]}